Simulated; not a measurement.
{"formula": "Y4AsP2S", "space_group": "P2/m", "property": "plasma frequency and Fermi velocity", "method": {"name": "r²SCAN", "program": "The DFT code and BoltzTraP2 26.3.1", "known_error": "In our tests on 28 metals, its plasma frequencies missed the measured ones by 13% in the median and were mostly too high, most of all in the magnets Fe and FeSn, at 1.7 and 2.6 times the measured."}, "notes": ["BoltzTraP2 interpolated the bands from 846 irreducible k-points. The sums over the Fermi surface are at 300 K, without spin–orbit coupling. The plasma frequency is Drude's, unscreened. All electrons are taken to have one mean free path λ, which isn't calculated. Correlations that make electrons heavier are left out."], "values": {"plasma_frequency_eV": 3.99, "rms_fermi_velocity_1e5_m_per_s": 8.29, "resistivity_times_mean_free_path_1e-16_ohm_m2": 25.7, "lowest_plasma_frequency_eV": 3.94, "highest_plasma_frequency_eV": 4.03, "resistivity_times_mean_free_path_along_best_axis_1e-16_ohm_m2": 25.3, "resistivity_times_mean_free_path_along_worst_axis_1e-16_ohm_m2": 26.3}, "structure": {"cell": {"a": 6.948, "b": 4.02, "c": 6.964, "beta": 109.42}, "sites": [["Y", "2m", 0.2465, 0, 0.7419], ["Y", "2n", 0.2519, 0.5, 0.2568], ["As", "1a", 0, 0, 0], ["P", "1f", 0, 0.5, 0.5], ["P", "1g", 0.5, 0, 0.5], ["S", "1e", 0.5, 0.5, 0]], "relaxed_in": "r²SCAN", "starting_structure": "a calculated one from the Alexandria database"}, "ground_state": {"method": "r²SCAN", "program": "dft", "energy_above_hull_meV_per_atom": 6, "magnetic_order": "none"}, "notes_on_the_results": {"notes": ["The plasma frequency is 4.03 eV along b, 4.00 at 13° from a and 3.94 at 13° from the normal to the ab plane, with a root mean square of 3.99. On their own k-mesh, these sums have 0.20 states per eV and atom at the Fermi level.", "The resistivity times λ is 25.3 × 10⁻¹⁶ Ω m² along b, 25.6 at 14° from [101] and 26.3 at 14° from [10−1], with a harmonic mean of 25.7."]}, "run_times": {"this_property": ["r²SCAN single point with band energies, 5 runs (8 atoms, 250 k-points): from 9 s (bands at 298 k-points) to 16 s (bands at 846 k-points) on 16 vCPUs (AMD EPYC), summing to 56 s.", "BoltzTraP2, band interpolation and Boltzmann transport, 3 runs (8 atoms, 2 bands): from 4 s (113 irreducible k-points) to 5 s (846 irreducible k-points) on 4 vCPUs (AMD EPYC), summing to 13 s.", "Together these used 16 vCPU-minutes."]}}